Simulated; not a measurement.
{"kind": "a ferroelectric domain wall's energy and its barrier to moving", "material": "HfO₂", "phase": "the polar orthorhombic phase (Pca2₁), with its long axis a, its polar and spacer layers of oxygen stacked along b, and its polar axis c. Its non-polar parent is taken as the cubic fluorite", "condition": "a bulk crystal strained across its polar axis, by +1% in both directions, with c relaxed, as in a film", "wall": "180° wall on (100), with the tetragonal pattern kept and the polar layers in register", "domains": "B is A under the operation (−a,b,−c) about a cation's site of the cubic fluorite. The tetragonal pattern is the oxygen columns' alternating shift along a.", "route": "As the wall moves, each oxygen stays within its own tetrahedron of cations.", "method": "Plane-wave PAW DFT at 0 K, with no applied field and no zero-point energy, in our DFT code, whose builds are named with the runs below. The main method is r²SCAN+rVV10, on whose forces the structures were relaxed. The periodic cell has 120 sites and two walls, and is 53 Å long. Its first two vectors are the single domain's, and its third was free, under that domain's own stress, so that the energies are enthalpies. The two domains were joined at a plane and relaxed, from 1 start. The learned potential PET-MAD then relaxed 15 shaken or shifted copies of one wall, and found no other low form that passed our tests. The step is a climbing elastic band of 11 images, on which one wall moves by 2.64 Å to its next like place, everywhere at once. PET-MAD relaxed 6 starting paths, and DFT 2 of them, with steps that the potential proposed. For those starts and steps, a rough term for long-range electric fields was added to the potential. All that was done again in r²SCAN and PBEsol, each from its own relaxed crystal. The values in LDA and HSE06 are single points on the main method's structures, stretched to each one's own lattice, which tend to agree better than separate relaxations would. Our DFT code's energies are on a 4×4×1 k-mesh through Γ, where the relaxations had it shifted, at a cutoff of 540 eV (510 in HSE06). Its search for lower electronic states was on for each of those points, which were closed shells, without spin. A real wall moves far more easily, by small nuclei and with the help of heat.", "numerical_checks": "In a few early wurtzites and PbTiO₃, VASP's wall energies and barriers on the same structures lay within 3% of these. In 19 walls a search three times as wide changed no energy by over 0.1%, and lowered no barrier by over 3.4 mJ/m² (7%). In short cells of 17 wurtzites and PbTiO₃ the RPA's wall energies lay 3 to 14% over r²SCAN's, and its barriers within 9%. In AgI, CuI and CuBr its energies were 25 to 290% higher, and its barriers up to 41%. In nine fluorites its energies lay within 3%, but for the Pbca wall's, which were about 10 mJ/m² (35 to 71%) lower, and its barriers were up to 54% higher. In longer cells GaN's values moved by under 1%, and the energy and barrier of PbTiO₃'s 90° wall by 1.5 and 11%.", "series": ["The 180° wall on (100), with the tetragonal pattern kept and the polar layers in register, moving so that each oxygen stays within its own tetrahedron of cations, in bulk HfO₂ that is strained across its polar axis, changing the biaxial strain"], "lab_check": "No measured wall energy, barrier or binding energy was found for HfO₂ or ZrO₂, so these values are unchecked. Of the first twelve 180° walls calculated in Hf₀.₅Zr₀.₅O₂, the main method's lowest is the one that is locally Pbca, which is the one that has been imaged (PMC8814215). That is a weak test, since earlier calculations agree. A preprint's line scans find more La at two of HfO₂'s walls than in the domains (arXiv:2603.15041), and our mark, set beforehand, was that La paired with a vacancy binds by over 0.05 eV at more than half of the walls. It does so at four of the six that were calculated, one of them by only 0.07 eV, and the other two give no binding, since the vacancy hops. That too is weak, as it tests only a sign, and our rule for telling a hop was settled after those runs.", "wall_energy_mJ_per_m2": {"r²SCAN+rVV10": 249.4, "r²SCAN": 219.7, "PBEsol": 216.9, "LDA": 247.4, "HSE06": 194.2}, "barrier_to_one_step_mJ_per_m2": {"r²SCAN+rVV10": 121.5, "r²SCAN": 124.3, "PBEsol": 126.6, "LDA": 130.9, "HSE06": 127.2}, "agreement": "The methods agree on the sign of the wall's energy, and span 22% of the largest value. The methods agree on the sign of the barrier, and span 7% of the largest value.", "frame": "The wall lies in the xy plane, with the domain A above it and B below, and a step moves it upwards, so that B grows. From the non-polar parent, A's cations are shifted against its anions towards +x, and B's towards −x, and at a 90° wall both towards +z as well. A row is a line of atoms along x.", "in_r²SCAN+rVV10": {"single_domain": {"lattice_Å": {"a": 5.284, "b": 5.068, "c": 5.013}, "tensile_stress_GPa": {"a": 4.7, "b": 4.8, "c": 0.0}, "change_of_polarisation_as_the_wall_passes_by_Berry_phases_µC_per_cm2": 101.3}, "expansion_across_the_wall_pm": 4, "offset_of_A's_cation_lattice_from_B's_along_x_and_y_pm": [38, 34], "rows_across_the_wall": {"columns": "element, height above the wall (Å), shift along x (Å) from the middle of its four cations in the cubic parent", "rows": ["O -7.9 0.548", "O -7.9 0.002", "O -5.3 0.532", "O -5.3 -0.001", "O -2.6 0.447", "O -2.6 0.002", "O 0.0 0.000", "O 0.0 0.000", "O 2.6 -0.447", "O 2.6 -0.002", "O 5.3 -0.532", "O 5.3 0.002", "O 7.9 -0.548", "O 7.9 -0.002"]}, "bonds_and_charges": {"about": "An ion's neighbours are the counter-ions within 1.27 times the mean of its three shortest bonds.", "in_a_domain": {"O": {"least_and_most_Bader_charge": [-1.37, -1.36]}, "Hf": {"ions_by_number_of_neighbours": {"7": 4}, "shortest_mean_longest_bond_Å": [2.038, 2.153, 2.258], "least_and_most_Bader_charge": [2.74, 2.74]}}, "within_2.9_Å_of_the_wall": {"O": {"least_and_most_Bader_charge": [-1.38, -1.35]}, "Hf": {"ions_by_number_of_neighbours": {"7": 4}, "shortest_mean_longest_bond_Å": [2.026, 2.149, 2.304], "least_and_most_Bader_charge": [2.73, 2.73]}}, "the_same_at_the_top_of_the_step": {"Hf": {"ions_by_number_of_neighbours": {"6": 1, "7": 4, "8": 1}, "shortest_mean_longest_bond_Å": [2.022, 2.161, 2.395], "least_and_most_Bader_charge": [2.72, 2.74]}, "O": {"least_and_most_Bader_charge": [-1.38, -1.35]}}}, "step": {"wall's_area_in_the_cell_Å2": 25.4, "images'_energies_meV": [0, 5, 20, 40, 64, 125, 180, 192, 159, 85, 28, 6, 0], "share_of_the_step's_dipole_by_formal_charges": [0.0, 0.0, 0.01, 0.01, 0.07, 0.21, 0.38, 0.51, 0.71, 0.85, 0.95, 0.98, 1.0], "furthest_move": "O, by 0.77 Å"}}, "in_r²SCAN": {"lattice_Å": {"a": 5.299, "b": 5.08, "c": 5.03}, "tensile_stress_GPa": {"a": 4.4, "b": 4.7, "c": 0.0}, "change_of_polarisation_as_the_wall_passes_by_Berry_phases_µC_per_cm2": 96.6}, "in_PBEsol": {"lattice_Å": {"a": 5.28, "b": 5.068, "c": 5.011}, "tensile_stress_GPa": {"a": 4.4, "b": 4.6, "c": 0.0}, "change_of_polarisation_as_the_wall_passes_by_Berry_phases_µC_per_cm2": 102.0}, "band_edges": {"about": "On the k-mesh, with the potentials lined up in the middles of the domains.", "r²SCAN+rVV10": {"gap_of_a_single_domain_eV": 4.967, "gap_of_the_cell_with_walls_eV": 4.836, "shifts_of_its_valence_and_conduction_edges_eV": [0.05, -0.08]}, "HSE06": {"gap_of_a_single_domain_eV": 6.094, "gap_of_the_cell_with_walls_eV": 5.993, "shifts_of_its_valence_and_conduction_edges_eV": [0.04, -0.06]}}, "structure_in_r²SCAN+rVV10": {"about": "The atoms within 5.5 Å of the plane where the domains were joined, in Å.", "cell": [[5.013, 0.0, 0.0], [0.0, 5.068, 0.0], [0.001, 0.0, 52.909]], "atoms": ["O 1.055 3.812 -5.413", "O 3.562 3.805 -5.167", "O 1.583 1.431 -4.713", "Hf -0.193 2.428 -4.137", "Hf 2.303 -0.240 -3.807", "O 1.062 3.462 -2.779", "O 3.575 3.428 -2.505", "O 1.473 0.842 -2.122", "O 4.054 0.764 -3.236", "Hf -0.164 -0.280 -1.495", "Hf 2.306 2.443 -1.154", "O 1.243 3.935 -0.139", "O 3.768 3.667 0.140", "O 1.308 1.464 0.510", "O 3.703 1.070 -0.510", "Hf 0.162 2.813 1.495", "Hf 2.704 0.091 1.155", "O 1.436 4.173 2.505", "O 3.949 4.139 2.779", "O 0.957 1.769 3.236", "O 3.538 1.691 2.122", "Hf 0.191 0.105 4.137", "Hf 2.708 2.773 3.807", "O 1.449 3.796 5.167", "O 3.956 3.789 5.413", "O 3.428 1.103 4.714"]}, "run_times": ["r²SCAN+rVV10 relaxation of the unit cell in our DFT code, with starts or steps proposed by the learned potential PET-MAD, and its Berry phases, 2 runs (12 atoms): 72 to 73 s each on 8 vCPUs (AMD EPYC).", "r²SCAN+rVV10 relaxations and elastic bands of a clean wall in our DFT code, with starts or steps proposed by the learned potential PET-MAD and a rough term for long-range fields (120 atoms): 7,357 s on 16 vCPUs (AMD EPYC).", "r²SCAN+rVV10 elastic band in our DFT code, repeated with more images, with starts or steps proposed by the learned potential PET-MAD (120 atoms): 2,024 s on 16 vCPUs (AMD EPYC).", "r²SCAN+rVV10 single points in our DFT code, with a search for lower electronic states (120 atoms): 2,192 s on 16 vCPUs (Intel Xeon).", "LDA relaxation of the unit cell in our DFT code, with starts or steps proposed by the learned potential PET-MAD, and its Berry phases, 2 runs (12 atoms): 55 to 124 s each on 8 vCPUs (AMD EPYC).", "LDA single points in our DFT code, with a search for lower electronic states (120 atoms): 579 s on 16 vCPUs (Intel Xeon).", "HSE06 relaxation of the unit cell in our DFT code, with starts or steps proposed by the learned potential PET-MAD, 2 runs (12 atoms): 63 to 126 s each on 8 vCPUs (AMD EPYC).", "HSE06 single points in our DFT code, with a search for lower electronic states (120 atoms): 139 s on one H100.", "r²SCAN relaxation of the unit cell in our DFT code, with starts or steps proposed by the learned potential PET-MAD, and its Berry phases, 2 runs (12 atoms): 61 to 86 s each on 8 vCPUs (AMD EPYC).", "r²SCAN relaxations and elastic bands of a clean wall in our DFT code, with starts or steps proposed by the learned potential PET-MAD and a rough term for long-range fields (120 atoms): 7,096 s on 16 vCPUs (AMD EPYC).", "r²SCAN single points in our DFT code, with a search for lower electronic states (120 atoms): 1,197 s on 16 vCPUs (AMD EPYC).", "PBEsol relaxation of the unit cell in our DFT code, with starts or steps proposed by the learned potential PET-MAD, and its Berry phases, 2 runs (12 atoms): 63 to 69 s each on 8 vCPUs (AMD EPYC).", "PBEsol relaxations and elastic bands of a clean wall in our DFT code, with starts or steps proposed by the learned potential PET-MAD and a rough term for long-range fields (120 atoms): 3,368 s on 16 vCPUs (AMD EPYC).", "PBEsol single points in our DFT code, with a search for lower electronic states (120 atoms): 399 s on 16 vCPUs (Intel Xeon)."]}